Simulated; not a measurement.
{"formula": "Sc2O2S", "space_group": "P6_3/mmc", "property": "phonon spectrum", "method": {"name": "harmonic phonons by finite displacements in r²SCAN", "program": "The DFT code for the forces and phonopy 4.13 for the interpolation, with our own scripts for the force constants and sums", "known_error": "In our tests of r²SCAN on insulators without moments, the highest optical frequency at Γ, without any longitudinal shift, was typically 1.3% from the measured one (91 crystals) and the entropy at 298 K 1.2% (62), with nine in ten within about 6 and 4%, but one soft polar mode was 30% too low."}, "notes": ["The force constants are from frozen waves at 8 distinct wavevectors, on a superlattice that is at least 12 Å across.", "The LO–TO splitting is from Born charges and ε∞ found by perturbation theory with r²SCAN.", "The sums over the modes are given whether or not the crystal survives to each temperature, and leave out anharmonicity and thermal expansion.", "An instability between the calculated wavevectors could be missed, as could a weak one to a uniform strain.", "The Debye temperature is that of a Debye spectrum with the same mean frequency, and can lie far from the usual one, which rests on the sound waves.", "The dispersion's lines are in the reciprocal axes of the conventional cell, and run from Γ up to the wave that doubles the primitive cell. A point with * is interpolated, which is least sure for the lowest branches, and can make a real mode imaginary. At ζ = 0 the longitudinal modes have their shift for that direction.", "The remaining notes are on the crystal's structure and ground state.", "The gap in r²SCAN is typically 20 to 30% too narrow, by our tests."], "structure": {"cell": {"a": 3.528, "c": 12.543}, "sites": [["Sc", "4f", "1/3", "2/3", 0.1065], ["O", "4f", "1/3", "2/3", 0.5652], ["S", "2b", 0, 0, 0.25]], "relaxed_in": "r²SCAN", "starting_structure": "a measured one from the Crystallography Open Database"}, "values": {"has_imaginary_modes": false, "highest_frequency_cm-1": 624, "optical_frequencies_at_gamma_cm-1": [99, 99, 150, 150, 192, 192, 197, 224, 239, 239, 248, 248, 274, 347, 411, 418, 418, 419, 419, 461, 480, 480, 480, 480, 518, 521, 624], "frequencies_at_zone_boundary_cm-1": {"A": [61, 61, 61, 61, 109, 109, 175, 175, 175, 175, 244, 244, 244, 244, 296, 296, 399, 399, 419, 419, 419, 419, 480, 480, 480, 480, 520, 520, 622, 622], "M": [159, 168, 185, 212, 216, 216, 229, 234, 235, 244, 253, 255, 273, 295, 339, 339, 348, 366, 373, 384, 390, 392, 405, 406, 492, 494, 547, 548, 577, 586], "L": [163, 163, 199, 199, 219, 219, 222, 222, 247, 247, 252, 252, 285, 285, 334, 334, 369, 369, 374, 374, 389, 389, 406, 406, 493, 493, 547, 547, 582, 582]}, "dispersion_cm-1": {"(ζ, 0, 0)": {"ζ = 0": [0, 0, 0, 99, 99, 150, 150, 192, 192, 197, 224, 239, 248, 248, 265, 274, 347, 411, 418, 419, 419, 461, 480, 480, 480, 480, 518, 521, 611, 624], "ζ = 1/4*": [108, 121, 134, 161, 166, 186, 204, 213, 243, 251, 254, 259, 264, 267, 277, 303, 308, 339, 384, 394, 400, 405, 444, 469, 486, 487, 535, 572, 575, 615], "ζ = 1/2": [159, 168, 185, 212, 216, 216, 229, 234, 235, 244, 253, 255, 273, 295, 339, 339, 348, 366, 373, 384, 390, 392, 405, 406, 492, 494, 547, 548, 577, 586]}, "(ζ, ζ, 0)": {"ζ = 0": [0, 0, 0, 99, 99, 150, 150, 192, 192, 197, 224, 239, 248, 248, 265, 274, 347, 411, 418, 419, 419, 461, 480, 480, 480, 480, 518, 521, 611, 624], "ζ = 1/3": [186, 205, 205, 212, 212, 258, 258, 260, 270, 276, 276, 276, 276, 314, 334, 334, 336, 336, 353, 366, 371, 371, 380, 380, 517, 518, 555, 555, 557, 557], "ζ = 1/2": [159, 168, 185, 212, 216, 216, 229, 234, 235, 244, 253, 255, 273, 295, 339, 339, 348, 366, 373, 384, 390, 392, 405, 406, 492, 494, 547, 548, 577, 586]}, "(0, 0, ζ)": {"ζ = 0": [0, 0, 0, 99, 99, 150, 150, 192, 192, 197, 224, 239, 239, 248, 248, 347, 374, 411, 418, 418, 419, 419, 480, 480, 480, 480, 518, 521, 620, 624], "ζ = 1/4*": [31, 31, 55, 87, 87, 159, 159, 160, 187, 187, 241, 241, 247, 247, 258, 329, 386, 408, 418, 418, 419, 419, 480, 480, 480, 480, 519, 521, 621, 623], "ζ = 1/2": [61, 61, 61, 61, 109, 109, 175, 175, 175, 175, 244, 244, 244, 244, 296, 296, 399, 399, 419, 419, 419, 419, 480, 480, 480, 480, 520, 520, 622, 622]}}, "density_of_states": {"bin_width_cm-1": 40, "percent_of_modes": [0, 1, 2, 4, 9, 11, 19, 6, 8, 13, 6, 2, 7, 6, 6, 2]}, "mean_frequency_cm-1": 333, "mean_frequency_by_element_cm-1": {"Sc": 266, "O": 436, "S": 263}, "debye_temperature_of_the_mean_frequency_K": 640, "widest_gap_cm-1": 0, "zero_point_energy_meV_per_atom": 62.0, "vibrational_free_energy_meV_per_atom": {"50 K": 62, "100 K": 61, "200 K": 54, "298 K": 39, "600 K": -44, "1000 K": -210}, "vibrational_entropy_J_per_K_mol_atoms": {"50 K": 0.4, "100 K": 3.0, "200 K": 10.9, "298 K": 18.1, "600 K": 33.5, "1000 K": 45.7}, "isochoric_heat_capacity_J_per_K_mol_atoms": {"50 K": 1.4, "100 K": 6.9, "200 K": 15.8, "298 K": 19.9, "600 K": 23.5, "1000 K": 24.4}, "isochoric_specific_heat_at_298_K_J_per_g_K": 0.646, "mean_on_site_force_constant_N_per_m": {"Sc": 215, "O": 193, "S": 139}, "rms_displacement_along_one_axis_at_298_K_Å": {"Sc": 0.065, "O": 0.071, "S": 0.069}, "rms_displacement_along_one_axis_at_0_K_Å": {"Sc": 0.041, "O": 0.053, "S": 0.046}, "rms_displacement_by_axis_at_298_K_Å": {"Sc": {"c": 0.065, "perpendicular to c": 0.064}, "O": {"c": 0.069, "perpendicular to c": 0.072}, "S": {"c": 0.068, "perpendicular to c": 0.069}}}, "measured": ["Measured: standard entropy 90.8 J/(mol K) (hexagonal, 298 K)."], "ground_state": {"method": "r²SCAN", "program": "dft", "energy_above_hull_meV_per_atom": 0, "magnetic_order": "none"}, "notes_on_the_results": {"notes": ["The optical frequencies at Γ are without the shift of the longitudinal modes, which takes none above the highest.", "The zone's boundary is listed only where a wave doubles the cell. The softest mode there has 63% of its kinetic energy on Sc, 21% on O and 16% on S, and moves the atoms mostly perpendicular to c.", "The spectrum has no gap wider than 6 cm⁻¹."]}, "run_times": {"this_property": ["r²SCAN single point (10 atoms, 432 k-points): 12 s on 4 vCPUs (AMD EPYC).", "r²SCAN single point, 34 runs: from 13 s (10 atoms, 432 k-points) to 2.4 min (60 atoms, 72 k-points) on 16 vCPUs, summing to 28 min.", "r²SCAN DFPT permittivity and Born charges with their ground state (10 atoms, 98 k-points, further k-points of its own for the field's response): 33 s on 4 vCPUs (AMD EPYC).", "phonopy, phonon spectrum and thermal properties from given force constants (10 atoms): 2 s on 4 vCPUs (Intel Xeon).", "phonopy, phonon density of states from given force constants (10 atoms): 2 s on 4 vCPUs (Intel Xeon).", "phonopy, phonon dispersion from given force constants (10 atoms): 2 s on 4 vCPUs (Intel Xeon).", "Together these used 7.6 vCPU-hours."]}}